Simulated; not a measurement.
{"formula": "Au6GaAl3", "space_group": "P2_1/m", "property": "plasma frequency and Fermi velocity", "method": {"name": "r²SCAN", "program": "The DFT code and BoltzTraP2 26.3.1", "known_error": "In our tests on 28 metals, its plasma frequencies missed the measured ones by 13% in the median and were mostly too high, most of all in the magnets Fe and FeSn, at 1.7 and 2.6 times the measured."}, "notes": ["BoltzTraP2 interpolated the bands from 3335 irreducible k-points. The sums over the Fermi surface are at 300 K, without spin–orbit coupling. The plasma frequency is Drude's, unscreened. All electrons are taken to have one mean free path λ, which isn't calculated. Correlations that make electrons heavier are left out."], "structure": {"cell": {"a": 9.538, "b": 3.37, "c": 11.15, "beta": 104.02}, "sites": [["Au", "2e", 0.1267, 0.25, 0.2396], ["Au", "2e", 0.1246, 0.25, 0.88], ["Au", "2e", 0.194, 0.25, 0.5088], ["Au", "2e", 0.3716, 0.25, 0.1123], ["Au", "2e", 0.6301, 0.25, 0.6587], ["Au", "2e", 0.7316, 0.25, 0.2703], ["Ga", "2e", 0.996, 0.25, 0.6288], ["Al", "2e", 0.4172, 0.25, 0.8916], ["Al", "2e", 0.5669, 0.25, 0.42], ["Al", "2e", 0.8625, 0.25, 0.9407]], "relaxed_in": "r²SCAN", "starting_structure": "a calculated one from the Alexandria database"}, "values": {"plasma_frequency_eV": 4.5, "rms_fermi_velocity_1e5_m_per_s": 7.45, "resistivity_times_mean_free_path_1e-16_ohm_m2": 19.4, "lowest_plasma_frequency_eV": 4.11, "highest_plasma_frequency_eV": 4.89, "resistivity_times_mean_free_path_along_best_axis_1e-16_ohm_m2": 16.9, "resistivity_times_mean_free_path_along_worst_axis_1e-16_ohm_m2": 22.4}, "ground_state": {"method": "r²SCAN", "program": "dft", "energy_above_hull_meV_per_atom": 51, "magnetic_order": "none"}, "notes_on_the_results": {"notes": ["The plasma frequency is 4.89 eV along b, 4.47 at 6° from [101] and 4.11 at 16° from [10−1], with a root mean square of 4.50. On their own k-mesh, these sums have 0.24 states per eV and atom at the Fermi level.", "The resistivity times λ is 16.9 × 10⁻¹⁶ Ω m² along b, 19.9 along [101] and 22.4 at 9° from [10−1], with a harmonic mean of 19.4."]}, "run_times": {"this_property": ["r²SCAN single point with band energies, 14 runs (20 atoms, 140 k-points): from 25 s (bands at 64 k-points) to 2.0 min (bands at 667 k-points) on 16 vCPUs (Intel Xeon), summing to 18 min.", "BoltzTraP2, band interpolation and Boltzmann transport, 4 runs (20 atoms, 8 bands): from 6 s (64 irreducible k-points) to 13 s (1,200 irreducible k-points) on 4 vCPUs (Intel Xeon), summing to 38 s.", "BoltzTraP2, band interpolation and Boltzmann transport (20 atoms, 8 bands, 3,335 irreducible k-points): 30 s on 32 vCPUs (Intel Xeon).", "Together these used 5.0 vCPU-hours."]}}